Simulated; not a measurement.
{"formula": "In2O3", "space_group": "Ia-3", "property": "a dopant's or impurity's charge states, levels and formation energy", "of": {"defect": "Fe on In's site", "site": ["In", "8a", 0, 0, 0]}, "series": ["Guests on In's site in In2O3 (Ia-3)", "Fe on In's site in different crystals"], "results": {"r²SCAN": {"method": {"name": "r²SCAN supercell at one k-point, searched from several starting structures in PBEsol, corrected for its size, and set against HSE06's band edges", "program": "VASP 6.6.1 for the supercells and the alignment of the band edges, and our DFT code for the host's permittivities, gap in HSE06 and competing phases, with our own scripts for the search, the relaxations and the size correction", "known_error": "As it's run here, against 45 measured levels of 3d metals on a site (19 in Si or Ge), this method was 0.21 eV off on average, or 17% of the gap (101% at worst), and mostly too high, where guessing mid-gap is 24% off. Any that it didn't find in the gap (8) count as at its edge. That missed our pass mark, since it often mistook the change from one guest to another. As it's run here, 30 levels of 3d metals were 0.19 eV from measured ones on average, or 22% of their mean depth, and mostly too high. Any that it didn't find in the gap (1) count as at its edge. The tests of the method as it's run here weren't blind: the calculation, and our rules for which values count, were refined after results on those cases had been seen, though nothing was fitted to them. With earlier builds and no larger supercell, a blind test passed our mark on 28 levels of Ti to Cu, nearly all in tetrahedral semiconductors, whose depths were 0.18 eV from measured ones on average (21% of the mean depth), though both in gaps of over 3.5 eV were 0.8 eV too high. Formation energies were checked only for 8 interstitial 3d metals in Si, and were 0.43 eV (16%) from measured ones on average, and mostly too low.", "formation_energies": "They are VASP's, and aren't shifted to our DFT code's, since no repeat in that code gave one. Only one of the host's elements is set by our DFT code's formation energy of the host. VASP's PAW files here are lighter, and on 247 binary compounds such files' formation energies differed from our DFT code's by 2% on average, but by up to 0.6 eV an ion in oxides."}, "values": {"stable_charges": null, "transition_levels": null, "formation_energy_with_fermi_level_at_valence_band_top_eV": null, "formation_energy_with_fermi_level_in_mid_gap_eV": null}}, "HSE06": {"method": {"name": "HSE06 supercell at one k-point, with the atoms relaxed from where r²SCAN left them after a search in PBEsol, and also from where the other hybrid did, and corrected for its size", "program": "Our DFT code, after the semilocal runs in VASP 6.6.1, with our own scripts for the search, the relaxations and the size correction", "known_error": "As it's run here, against 45 measured levels of 3d metals on a site (19 in Si or Ge), this method was 0.18 eV off on average, or 16% of the gap (101% at worst), where guessing mid-gap is 24% off. Any that it didn't find in the gap (7) count as at its edge. That missed our pass mark, since it often mistook the change from one guest to another. As it's run here, 30 levels of 3d metals were 0.18 eV from measured ones on average, or 21% of their mean depth. Any that it didn't find in the gap (5) count as at its edge. The tests of the method as it's run here weren't blind: the calculation, and our rules for which values count, were refined after results on those cases had been seen, though nothing was fitted to them."}, "values": {"stable_charges": null, "transition_levels": null}}, "DD-RSH-CAM": {"method": {"name": "DD-RSH-CAM supercell at one k-point, with the atoms relaxed from where r²SCAN left them after a search in PBEsol, and also from where the other hybrid did, and corrected for its size", "program": "Our DFT code, after the semilocal runs in VASP 6.6.1, with our own scripts for the search, the relaxations and the size correction", "known_error": "As it's run here, against 42 measured levels of 3d metals on a site (19 in Si or Ge), this method was 0.23 eV off on average, or 19% of the gap (89% at worst), where guessing mid-gap is 24% off. Any that it didn't find in the gap (7) count as at its edge. That missed our pass mark, since it often mistook the change from one guest to another. It gave no value for 3 more. As it's run here, 27 levels of 3d metals were 0.44 eV from measured ones on average, or 51% of their mean depth. We count that as a miss. Any that it didn't find in the gap (7) count as at its edge. It gave no value for 3 more, which may be the harder ones. The tests of the method as it's run here weren't blind: the calculation, and our rules for which values count, were refined after results on those cases had been seen, though nothing was fitted to them."}, "values": {"stable_charges": null, "transition_levels": null}}}, "agreement": "No functional gave this defect settled charges or levels, so there are none to compare. At a charge of +3 the two hybrids ended in different structures. Each tried the other's only where its notes say so, and no value of r²SCAN's comes from either. At a charge of +3 their spins differ, with a net moment of 0 μB in r²SCAN, 4 μB in HSE06 and 6 μB in DD-RSH-CAM. At a charge of +2 their spins differ, with a net moment of 3 μB in r²SCAN, 3 μB in HSE06 and 7 μB in DD-RSH-CAM. At a charge of +1 their spins differ, with a net moment of 4 μB in r²SCAN, 4 μB in HSE06 and 6 μB in DD-RSH-CAM.", "explaining_quantities": {"about": "These are for the first supercell, and the charges that came out stable, except those whose energy is only an estimate. Each functional relaxes from the last one's structure, and stops once it's predicted to gain under 8 meV more (16 in r²SCAN, after its first step), so distances may be a few hundredths of an Å off its own minimum, or still the last one's. One k-point can split bonds that should be equal, by as much as 6% for a soft centre in a narrow gap, and so a splitting of that size doesn't show a real distortion. A guest's move off its site may be false too. Orbitals are Kohn–Sham ones at the supercell's one k-point, which misses the band edges, and count from that functional's own valence-band top with no correction for the cell's charge, so they aren't transition levels. The nearest atoms needn't all be bonded.", "host_band_edges_on_r²SCAN's_structure_with_the_mean_potentials_aligned": {"r²SCAN": {"valence_band_top_eV": 0.0, "conduction_band_bottom_eV": 1.66}, "HSE06": {"valence_band_top_eV": -0.75, "conduction_band_bottom_eV": 1.85}}, "r²SCAN": {"moments_and_shares": "within VASP's atomic spheres", "nearest_atoms_of_the_replaced_atom_Å": {"O": [2.18, 2.18, 2.18, 2.18, 2.18, 2.18]}, "by_charge": {"+2": {"is_settled": false, "nearest_atoms_Å": {"O": [1.91, 1.91, 1.91, 1.91, 1.91, 1.91]}, "guest_off_its_site_Å": 0.0, "largest_move_of_a_host_atom_Å": 0.3, "the_cell's_moment_μB": 3, "moment_on_the_guest_μB": 2.76, "highest_filled_orbital": {"eV": -0.12, "percent_on_the_guest": 0}, "lowest_empty_orbital": {"eV": 1.04, "percent_on_the_guest": 79}}, "+1": {"is_settled": false, "nearest_atoms_Å": {"O": [1.89, 1.9, 1.98, 1.99, 2.09, 2.11]}, "guest_off_its_site_Å": 0.0, "largest_move_of_a_host_atom_Å": 0.31, "the_cell's_moment_μB": 4, "moment_on_the_guest_μB": 3.52, "highest_filled_orbital": {"eV": 0.38, "percent_on_the_guest": 30}, "lowest_empty_orbital": {"eV": 1.03, "percent_on_the_guest": 40}}, "0": {"is_settled": false, "nearest_atoms_Å": {"O": [2.07, 2.07, 2.07, 2.07, 2.07, 2.07]}, "guest_off_its_site_Å": 0.0, "largest_move_of_a_host_atom_Å": 0.12, "the_cell's_moment_μB": 5, "moment_on_the_guest_μB": 4.16, "highest_filled_orbital": {"eV": 0.43, "percent_on_the_guest": 29}, "lowest_empty_orbital": {"eV": 2.35, "percent_on_the_guest": 84}}}}, "HSE06": {"moments_and_shares": "Hirshfeld's and Voronoi's, in our DFT code", "nearest_atoms_of_the_replaced_atom_Å": {"O": [2.18, 2.18, 2.18, 2.18, 2.18, 2.18]}, "by_charge": {"+2": {"is_settled": false, "nearest_atoms_Å": {"O": [1.91, 1.91, 1.91, 1.91, 1.91, 1.91]}, "guest_off_its_site_Å": 0.0, "largest_move_of_a_host_atom_Å": 0.3, "the_cell's_moment_μB": 3, "moment_on_the_guest_μB": 3.14, "highest_filled_orbital": {"eV": -0.12, "percent_on_the_guest": 0}, "lowest_empty_orbital": {"eV": 1.82, "percent_on_the_guest": 30}}, "+1": {"is_settled": false, "nearest_atoms_Å": {"O": [1.89, 1.9, 1.97, 1.98, 2.11, 2.11]}, "guest_off_its_site_Å": 0.0, "largest_move_of_a_host_atom_Å": 0.31, "the_cell's_moment_μB": 4, "moment_on_the_guest_μB": 3.7, "highest_filled_orbital": {"eV": 0.13, "percent_on_the_guest": 12}, "lowest_empty_orbital": {"eV": 1.79, "percent_on_the_guest": 30}}, "0": {"is_settled": false, "nearest_atoms_Å": {"O": [2.08, 2.08, 2.08, 2.08, 2.08, 2.08]}, "guest_off_its_site_Å": 0.0, "largest_move_of_a_host_atom_Å": 0.12, "the_cell's_moment_μB": 5, "moment_on_the_guest_μB": 4.27, "highest_filled_orbital": {"eV": 0.16, "percent_on_the_guest": 12}, "lowest_empty_orbital": {"eV": 3.55, "percent_on_the_guest": 0}}}}, "DD-RSH-CAM": {"moments_and_shares": "Hirshfeld's and Voronoi's, in our DFT code", "nearest_atoms_of_the_replaced_atom_Å": {"O": [2.18, 2.18, 2.18, 2.18, 2.18, 2.18]}, "by_charge": {"+3": {"is_settled": false, "nearest_atoms_Å": {"O": [1.97, 1.98, 2.04, 2.05, 2.12, 2.26]}, "guest_off_its_site_Å": 0.19, "largest_move_of_a_host_atom_Å": 0.37, "the_cell's_moment_μB": 6, "moment_on_the_guest_μB": 4.46, "highest_filled_orbital": {"eV": 0.01, "percent_on_the_guest": 0}, "lowest_empty_orbital": {"eV": 3.59, "percent_on_the_guest": 2}}, "+1": {"is_settled": false, "nearest_atoms_Å": {"O": [1.97, 2.05, 2.06, 2.07, 2.07, 2.24]}, "guest_off_its_site_Å": 0.14, "largest_move_of_a_host_atom_Å": 0.3, "the_cell's_moment_μB": 6, "moment_on_the_guest_μB": 4.46, "highest_filled_orbital": {"eV": -0.05, "percent_on_the_guest": 0}, "lowest_empty_orbital": {"eV": 3.59, "percent_on_the_guest": 2}}, "0": {"is_settled": false, "nearest_atoms_Å": {"O": [2.08, 2.08, 2.08, 2.08, 2.08, 2.08]}, "guest_off_its_site_Å": 0.0, "largest_move_of_a_host_atom_Å": 0.12, "the_cell's_moment_μB": 5, "moment_on_the_guest_μB": 4.47, "highest_filled_orbital": {"eV": 0.02, "percent_on_the_guest": 0}, "lowest_empty_orbital": {"eV": 4.65, "percent_on_the_guest": 1}}}}}, "structure": {"host": {"relaxed_in": "r²SCAN", "relaxed_by": "our DFT code", "cell": {"a": 10.157}, "sites": [["In", "8a", 0, 0, 0], ["In", "24d", 0.2839, 0, 0.25], ["O", "48e", 0.0954, 0.1401, 0.6322]], "starting_structure": "a measured one from the Crystallography Open Database"}, "defect_in_r²SCAN": {"supercell_vectors_Å": [[0.0, 0.0, -10.157], [0.0, 10.157, 0.0], [10.157, 0.0, 0.0]], "the_16_nearest_atoms_from_the_guest_by_charge_Å": {"+2, not settled": [["O", 1.25, 1.22, -0.76], ["O", 1.22, -0.76, 1.25], ["O", -1.25, -1.23, 0.76], ["O", -1.23, 0.76, -1.25], ["O", -0.76, 1.25, 1.23], ["O", 0.76, -1.26, -1.23], ["In", -2.52, 2.17, 0.03], ["In", -0.03, 2.52, -2.17], ["In", 2.17, 0.02, -2.52], ["In", -2.17, -0.03, 2.52], ["In", 2.52, -2.17, -0.03], ["In", 0.03, -2.52, 2.17], ["In", 2.89, 0.04, 2.54], ["In", 2.54, 2.89, 0.04], ["In", 0.04, 2.54, 2.89], ["In", -2.89, -0.05, -2.54]], "+1, not settled": [["O", -1.21, 0.76, -1.24], ["O", 1.22, -0.76, 1.25], ["O", -1.3, -1.24, 0.82], ["O", 1.3, 1.26, -0.82], ["O", 0.89, -1.37, -1.31], ["O", -0.89, 1.38, 1.32], ["In", 0.01, -2.51, 2.16], ["In", 0.0, 2.52, -2.16], ["In", -2.51, 2.18, 0.07], ["In", 2.51, -2.17, -0.06], ["In", 2.17, 0.0, -2.52], ["In", -2.17, 0.01, 2.53], ["In", -2.87, -0.04, -2.52], ["In", -2.52, -2.87, -0.03], ["In", 2.87, 0.05, 2.52], ["In", 2.53, 2.88, 0.03]], "0, not settled": [["O", 0.88, -1.36, -1.3], ["O", -1.3, 0.88, -1.36], ["O", 1.3, -0.88, 1.36], ["O", -1.36, -1.3, 0.88], ["O", 1.36, 1.3, -0.88], ["O", -0.88, 1.36, 1.3], ["In", 2.16, 0.02, -2.51], ["In", -2.16, -0.02, 2.51], ["In", -2.51, 2.16, 0.02], ["In", 2.51, -2.16, -0.02], ["In", 0.02, -2.51, 2.16], ["In", -0.02, 2.51, -2.16], ["In", -2.87, -0.01, -2.52], ["In", -2.52, -2.87, -0.01], ["In", 2.87, 0.01, 2.52], ["In", 2.52, 2.87, 0.01]]}}}, "notes": {"on all the methods": ["Charges from +3 to −3 were calculated, in a supercell of 80 atoms whose images lie 10.2 Å apart. There, at one mean-value k-point, away from Γ, VASP relaxed 89 defect structures with PBEsol, and then, with r²SCAN, the best at each charge that the defect held. A relaxation stops, often at its first step in the second functional, once it is predicted to gain under 4 meV more in the first or 8 meV in the second (16 after its first step), and that gain is counted. One that runs out of steps may have up to 50 meV left. The size correction (after Kumagai and Oba) uses a static permittivity of 10.5. Each of two sites of In had its own search through the charges. The numbers here are for the site In1, on which the defect costs least in PBEsol at a charge of −1.", "The levels on the other site are only for information, and are from r²SCAN's energies, counted from HSE06's valence-band top. On In2 it costs 0.07 eV less in mid-gap, and has (+2/+1) at 0.80 eV; (+1/0) at 1.35 eV, though that isn't settled. On In2 the levels aren't settled, since at a charge of −1 a run didn't finish or didn't settle. So a lower state on another site may have been missed.", "Only the nearest neighbours are listed, so longer bonds may be left out.", "An element's sites are numbered in the order in which the structure lists them.", "Every value leaves out spin–orbit coupling, which in r²SCAN hardly changes the host's gap.", "The host was relaxed with its symmetry kept. On a coarser k-mesh that both codes took, VASP's gap with the supercell's PAW files differs from our DFT code's in HSE06 by +0.003 eV (+0.1%), and in DD-RSH-CAM by −0.003 eV (−0.1%).", "DD-RSH-CAM's share of exact exchange comes from the electronic permittivity in r²SCAN, and wasn't made self-consistent. Fitted to the screening in the random-phase approximation on r²SCAN's bands, its inverse range is 1.40 Å⁻¹.", "The search can miss a lower structure. In the quickest 59 settled defects of a random sample, twelve further random starting structures at each charge that they held lowered the least energy at some Fermi level by over 0.1 eV in 8, in r²SCAN's first supercell, and by up to 1.3 eV (26% of that gap). This record's search had no such random structures.", "To scale any error here, 0.1 eV is 3.8% of this crystal's gap in HSE06. The tests and other runs of ours that the methods' notes cite mostly used earlier builds of the programs."], "on r²SCAN": ["At a charge of +3, HSE06's search found another spin lower, by up to 2.92 eV. That may not have been run or counted in r²SCAN, so its energy there may be too high, and a level wrong or missing.", "The band edges are HSE06's, by our DFT code, 2.6 eV apart, with the top placed by VASP. Aligned by the mean electrostatic potential, HSE06's valence-band top lies 0.75 eV below r²SCAN's, and its conduction-band bottom 0.19 eV above r²SCAN's, whose gap is 1.66 eV with the supercell's settings. Unless it is said below, a deep level stays put while those edges move, so its depth changes by that edge's shift.", "The defect's levels aren't settled, since at a charge of −1 a run didn't finish or didn't settle.", "The study goes on without counting those runs of the defect, so none of the numbers below is settled. That leaves no calculated state at a charge of −1, though one there may be stable. It may lie far lower, so any formation energy below may be far too high, and any charge beyond those that were calculated is a guess. As the Fermi level rises through the gap, the defect's charge goes from +2 to +1, then 0. (+2/+1) lies 1.01 eV above the valence-band top and 1.60 eV below the conduction-band bottom. (+1/0) lies 1.29 eV above the valence-band top and 1.32 eV below the conduction-band bottom.", "At a charge of 0, with five unpaired electrons and 86% of the atoms' spin on one Fe, it has 6 O at 2.07 Å, where In had 6 O at 2.18 Å. At a charge of +1, with four unpaired electrons and 90% of the atoms' spin on one Fe, it has 6 O at 1.89 to 2.11 Å, where In had 6 O at 2.18 Å. At a charge of +2, with three unpaired electrons and 93% of the atoms' spin on one Fe, it has 6 O at 1.91 Å, where In had 6 O at 2.18 Å.", "Formation energy, not settled: 0.62 eV with the Fermi level in mid-gap (−1.68 eV at the valence-band top and 0.62 eV at the conduction-band bottom), under the conditions of growth that favour the defect most, with chemical potentials, counted from the elements at 0 K, of −2.59 eV for Fe and −2.98 eV for In, in equilibrium with solid Fe₂O₃ from the Materials Project. Where the energy is below zero, the defect would form until it had moved the Fermi level.", "At a charge of +1 the defect can capture an electron from the conduction-band bottom, which frees 1.32 eV. Its luminescence isn't settled, since its levels aren't, so these numbers are only for information. The atoms then move, by 1.8 amu^½ Å in mass-weighted distance, and give 0.90 eV to phonons, so the emission peaks at 0.42 eV. Of that relaxation, 0.25 eV is the correction for the cell's size, mostly for the ions' polarisation beyond it. The motion and its forces are only those within the cell. By the forces that set off that motion, the phonons' mean energy is 66 meV, and so the Huang–Rhys factor is 14. That makes the band 0.58 eV wide at half its height in the cold, and 0.62 eV at 300 K. The two states' parabolas cross 0.05 eV up, which is the classical barrier to capture without light. Any error in HSE06's gap passes into these energies.", "At a charge of −1 at least one starting structure didn't settle, or moved atoms too far out for this cell, and is left out. Where Fe has a partly filled d or f shell, its levels are less sure, since r²SCAN misplaces such a shell.", "The chemical potentials rest on energies at 0 K in r²SCAN, by our DFT code, of the elements, the host and any competing phases, each relaxed within its symmetry and searched for lower magnetic states in small cells. Those phases were picked from lists of known and predicted crystals by earlier calculations and learned potentials' estimates, so one may have been missed. Unmeasured cells that seem to be only the host with a little of the guest weren't counted.", "The formation energy depends only on the difference between the two chemical potentials, and other pairs may give the same."], "on HSE06": ["The defect's levels aren't settled, since at a charge of −1 a run didn't finish or didn't settle. The study goes on without counting those runs of the defect, so none of the numbers below is settled. That leaves no calculated state at a charge of −1, though one there may be stable. It may lie far lower, so any formation energy below may be far too high, and any charge beyond those that were calculated is a guess.", "Our DFT code then relaxed the perfect cell and eleven of the defect's structures in HSE06, on the same lattice. The perfect cell's atoms hardly moved. The valence-band top and the gap of 2.61 eV are HSE06's by our DFT code for the crystal's own cell, whose atoms were relaxed likewise, but on a k-mesh and with its symmetry kept. That hardly changed the gap.", "At each structure's end our DFT code searched for a lower electronic state, with the net spin free. The atoms were held in that search, so it can miss a state that is lower only once they have moved. At a charge of +3 the state that counts is that search's, with four unpaired electrons, and lies 2.92 eV below the state with no net spin from which the search began, which is part of its gain on relaxing.", "At a charge of +3 the defect was also relaxed from the structure and spin that it has in DD-RSH-CAM, which gave no clearly lower state that it holds tightly. At a charge of +2 the defect was also relaxed from the structure and spin that it has in DD-RSH-CAM, which gave no clearly lower state that it holds tightly. At a charge of +1 the defect was also relaxed from the structure and spin that it has in DD-RSH-CAM, which gave no clearly lower state that it holds tightly.", "As the Fermi level rises through the gap, the defect's charge goes from +2 to +1, then 0. (+2/+1) lies 0.34 eV above the valence-band top and 2.27 eV below the conduction-band bottom. (+1/0) lies 0.67 eV above the valence-band top and 1.93 eV below the conduction-band bottom.", "Counting from the valence-band top, the study from r²SCAN's energies, in the same gap, has (+2/+1) at 1.01 eV; (+1/0) at 1.29 eV.", "At a charge of 0, with five unpaired electrons and 86% of the atoms' spin on one Fe, it has 6 O at 2.08 Å, where In had 6 O at 2.18 Å. At a charge of +1, with four unpaired electrons and 90% of the atoms' spin on one Fe, it has 6 O at 1.89 to 2.11 Å, where In had 6 O at 2.18 Å. At a charge of +2, with three unpaired electrons and 90% of the atoms' spin on one Fe, it has 6 O at 1.91 Å, where In had 6 O at 2.18 Å.", "In HSE06 some of the charge is in a band at a charge of −3, so that state is left out.", "The defect's own relaxation in HSE06 gained 2.93 eV at +3, 0.01 eV at +2, 0.02 eV at +1 and 0.01 eV at 0.", "At a charge of +1 the defect can capture an electron from the conduction-band bottom, which frees 1.93 eV. Its luminescence isn't settled, since its levels aren't, so these numbers are only for information. The atoms then move, by 1.9 amu^½ Å in mass-weighted distance, and give 1.02 eV to phonons, so the emission peaks at 0.92 eV. Of that relaxation, 0.25 eV is the correction for the cell's size, mostly for the ions' polarisation beyond it. The motion and its forces are only those within the cell. By the forces that set off that motion, the phonons' mean energy is 68 meV, and so the Huang–Rhys factor is 15. That makes the band 0.62 eV wide at half its height in the cold, and 0.67 eV at 300 K. The two states' parabolas cross 0.21 eV up, which is the classical barrier to capture without light. Any error in HSE06's gap passes into these energies.", "At a charge of −1 at least one starting structure didn't settle, or moved atoms too far out for this cell, and is left out. Where Fe has a partly filled d or f shell, its levels are less sure, since its starting structures and spins come from semilocal functionals, and a hybrid too can misplace such a shell."], "on DD-RSH-CAM": ["The defect's levels aren't settled, since at a charge of −1 a run didn't finish or didn't settle. The study goes on without counting those runs of the defect, so none of the numbers below is settled. That leaves no calculated state at a charge of −1, though one there may be stable. It may lie far lower, so any formation energy below may be far too high, and any charge beyond those that were calculated is a guess.", "Our DFT code then relaxed the perfect cell and eleven of the defect's structures in DD-RSH-CAM, on the same lattice. The perfect cell's atoms moved by up to 0.01 Å, which gained 0.03 eV, and the defect's structures were given the same moves beforehand. The valence-band top and the gap of 3.68 eV are DD-RSH-CAM's by our DFT code for the crystal's own cell, whose atoms were relaxed likewise, but on a k-mesh and with its symmetry kept. That hardly changed the gap. DD-RSH-CAM's share of exact exchange falls from 100% at short range to 23% at long range, which is the inverse of the crystal's electronic permittivity, and is half way between at 0.3 Å.", "At each structure's end our DFT code searched for a lower electronic state, with the net spin free. The atoms were held in that search, so it can miss a state that is lower only once they have moved. At a charge of +3 the state that counts is that search's, with six unpaired electrons, and lies 0.11 eV below the state with two unpaired electrons from which the search began, which is part of its gain on relaxing. At a charge of +2 the state that counts is that search's, with seven unpaired electrons, and lies 0.11 eV below the state with three unpaired electrons from which the search began, which is part of its gain on relaxing. At a charge of +1 the state that counts is that search's, with six unpaired electrons, and lies 0.06 eV below the state with four unpaired electrons from which the search began, which is part of its gain on relaxing.", "At a charge of +3 the defect was also relaxed from the structure and spin that it has in HSE06, which gave no clearly lower state that it holds tightly. At a charge of +2 the defect was also relaxed from the structure and spin that it has in HSE06, which gave no clearly lower state that it holds tightly. At a charge of +1 the defect was also relaxed from the structure and spin that it has in HSE06, which gave no clearly lower state that it holds tightly.", "As the Fermi level rises through the gap, the defect's charge goes from +3 to +1, then 0. (+3/+1) lies 1.02 eV above the valence-band top and 2.66 eV below the conduction-band bottom. It takes more than one electron at once, but there the charge +2 lies 0.07 eV higher, so near that a negative U isn't shown. (+1/0) lies 1.28 eV above the valence-band top and 2.40 eV below the conduction-band bottom.", "Counting from the valence-band top, the study from r²SCAN's energies, in HSE06's gap of 2.6 eV, has (+2/+1) at 1.01 eV; (+1/0) at 1.29 eV. That puts (+2/+1) 1.60 eV and (+1/0) 1.32 eV below HSE06's conduction-band bottom.", "At a charge of 0, with five unpaired electrons and 89% of the atoms' spin on one Fe, it has 6 O at 2.08 Å, where In had 6 O at 2.18 Å. At a charge of +1, with six unpaired electrons and 74% of the atoms' spin on one Fe, it has 6 O at 1.97 to 2.24 Å, where In had 6 O at 2.18 Å. At a charge of +3, with six unpaired electrons and 56% of the atoms' spin on one Fe, it has 6 O at 1.97 to 2.26 Å, where In had 6 O at 2.18 Å.", "In DD-RSH-CAM some of the charge is in a band at a charge of −3, so that state is left out.", "The defect's own relaxation in DD-RSH-CAM gained 2.29 eV at +3, 1.32 eV at +2, 0.74 eV at +1 and 0.01 eV at 0.", "At a charge of +1 the defect can capture an electron from the conduction-band bottom, which frees 2.40 eV. Its luminescence isn't settled, since its levels aren't, so these numbers are only for information. The atoms then move, by 3.2 amu^½ Å in mass-weighted distance, and give 1.45 eV to phonons, so the emission peaks at 0.95 eV. Of that relaxation, 0.26 eV is the correction for the cell's size, mostly for the ions' polarisation beyond it. The motion and its forces are only those within the cell. By the forces that set off that motion, the phonons' mean energy is 44 meV, and so the Huang–Rhys factor is 33. That makes the band 0.59 eV wide at half its height in the cold, and 0.71 eV at 300 K. The two states' parabolas cross 0.16 eV up, which is the classical barrier to capture without light. Any error in DD-RSH-CAM's gap passes into these energies.", "At a charge of −1 at least one starting structure didn't settle, or moved atoms too far out for this cell, and is left out. Where Fe has a partly filled d or f shell, its levels are less sure, since its starting structures and spins come from semilocal functionals, and a hybrid too can misplace such a shell.", "No charge more positive than +3 was calculated, though it may reach one, so a level may be missing, and the formation energy too high."]}, "run_times": ["HSE06 single point, with a search for lower states, in our DFT code, 2 runs (80 atoms): 14 to 18 s each on one H100.", "HSE06 relaxation, with a search for lower states, in our DFT code, 3 runs (80 atoms): 13 to 62 s each on one H200.", "HSE06 band edges of the host in our DFT code (40 atoms): 54 s on 16 vCPUs (AMD EPYC).", "HSE06 relaxation of the host's own cell in our DFT code (40 atoms): 105 s on 8 vCPUs (AMD EPYC).", "HSE06 band edges of the host in our DFT code (40 atoms): 225 s on 8 vCPUs (Intel Xeon).", "HSE06 relaxation, with a search for lower states, in our DFT code, 6 runs (80 atoms): 681 to 2,321 s each on 8 vCPUs (AMD EPYC).", "HSE06 relaxation, with a search for lower states, in our DFT code, 3 runs (80 atoms): 38 to 63 s each on one H100.", "DD-RSH-CAM single point, with a search for lower states, in our DFT code (80 atoms): 454 s on 8 vCPUs (AMD EPYC).", "DD-RSH-CAM relaxation, with a search for lower states, in our DFT code, 3 runs (80 atoms): 398 to 5,084 s each on 8 vCPUs (AMD EPYC).", "DD-RSH-CAM band edges of the host in our DFT code (40 atoms): 102 s on 16 vCPUs (AMD EPYC).", "DD-RSH-CAM relaxation of the host's own cell in our DFT code (40 atoms): 226 s on 8 vCPUs (Intel Xeon).", "DD-RSH-CAM band edges of the host in our DFT code (40 atoms): 318 s on 8 vCPUs (AMD EPYC).", "DD-RSH-CAM relaxation, with a search for lower states, in our DFT code, 7 runs (80 atoms): 38 to 186 s each on one H100.", "DD-RSH-CAM relaxation, with a search for lower states, in our DFT code, 3 runs (80 atoms): 21 to 142 s each on one H200.", "DD-RSH-CAM single point, with a search for lower states, in our DFT code (80 atoms): 26 s on one H200."]}